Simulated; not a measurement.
{"formula": "HoAgPb", "space_group": "P6_3mc", "property": "Seebeck coefficient against doping and temperature", "of": {"carriers": "electrons"}, "method": {"name": "Boltzmann equation at a constant relaxation time, on r²SCAN's bands with spin–orbit coupling", "program": "VASP 6.6.1 and BoltzTraP2 26.3.1", "known_error": "In our tests on six undoped semimetals at 300 K, it had the wrong sign in four, and missed the measured coefficients by 9 to 177 μV/K. In later tests with our DFT code on ScAs and WSi₂, whose bands overlap by over 1 eV, it had the right signs, and missed their small coefficients by up to 7 μV/K. Our only test on a doped crystal whose bands overlap by over 0.1 eV in r²SCAN was Cu₃SbSe₄, which is really a semiconductor, and there it missed measured coefficients by up to 340 μV/K."}, "notes": ["The bands are VASP's, with its own PAW files, since our DFT code can't give spin–orbit coupling with the PAW files that we made to hold 4f in the core. So their gap without the coupling can differ from the ground state's.", "Each mass is that of one parabolic band with as many electrons and the same conductivity or Seebeck coefficient. Those are of the electrons alone, and count the undoped crystal's own among them.", "The values without an axis are for grains of all orientations side by side.", "While one sign of carrier conducts, the coefficient depends on how the relaxation time changes with energy, and not on its length. The second set of values has scattering in proportion to the density of states, which in doped crystals missed measurements by more, nearly always falling short, and sometimes had the wrong sign. Among undoped semimetals it had the measured sign in CoSi, NbP, NbAs, TaAs and ScAs, but on r²SCAN's bands not in Fe₂VAl.", "Doping only moves the Fermi level in the static crystal's bands, which is crude at 10²¹ per cm³. Phonon drag and polarons are left out, and whether the crystal can be so doped or so heated isn't calculated.", "The remaining notes are on the crystal's structure and ground state.", "Ho is calculated as trivalent, with its 4f electrons held in the core, so their moment and levels are left out. Its PAW file is pslibrary's, regenerated with an added f projector that was set by agreement with VASP.", "The ground state's values with spin–orbit coupling are our DFT code's without it, plus the changes that VASP finds in r²SCAN, since our DFT code can't add it with our PAW files that hold 4f electrons in the core."], "caution": "Some of these results are doubtful; see the notes after them.", "values": {"net_doping_per_cm3": [1e+18, 1e+19, 1e+20, 1e+21], "seebeck_coefficient_microvolt_per_K": {"300 K": [-15, -15, -15, -15], "600 K": [-28, -28, -28, -30], "900 K": [-34, -34, -36, -42]}, "seebeck_coefficient_with_scattering_by_density_of_states_microvolt_per_K": {"300 K": [2, 2, 3, 11], "600 K": [6, 6, 7, 16], "900 K": [9, 9, 10, 17]}, "seebeck_coefficient_by_axis_microvolt_per_K": {"a": {"300 K": [-14, -14, -14, -12], "600 K": [-26, -26, -26, -24], "900 K": [-32, -33, -33, -34]}, "c": {"300 K": [-20, -20, -21, -25], "600 K": [-34, -34, -38, -52], "900 K": [-39, -40, -46, -72]}}, "conductivity_over_relaxation_time_1e18_per_ohm_m_s": {"300 K": [67, 67, 69, 91], "600 K": [67, 67, 69, 90], "900 K": [68, 68, 70, 90]}, "conductivity_over_relaxation_time_by_axis_1e18_per_ohm_m_s": {"a": {"300 K": [84, 84, 87, 110], "600 K": [83, 84, 86, 110], "900 K": [84, 84, 86, 110]}, "c": {"300 K": [32, 32, 33, 52], "600 K": [33, 33, 34, 52], "900 K": [36, 36, 37, 54]}}, "undoped_seebeck_coefficient_microvolt_per_K": {"300 K": -15, "600 K": -28, "900 K": -34}, "undoped_seebeck_coefficient_with_scattering_by_density_of_states_microvolt_per_K": {"300 K": 2, "600 K": 6, "900 K": 9}, "undoped_seebeck_coefficient_by_axis_microvolt_per_K": {"a": {"300 K": -14, "600 K": -26, "900 K": -32}, "c": {"300 K": -20, "600 K": -34, "900 K": -39}}, "undoped_conductivity_over_relaxation_time_1e18_per_ohm_m_s": {"300 K": 67, "600 K": 67, "900 K": 68}, "undoped_conductivity_over_relaxation_time_by_axis_1e18_per_ohm_m_s": {"a": {"300 K": 84, "600 K": 83, "900 K": 84}, "c": {"300 K": 32, "600 K": 33, "900 K": 36}}, "undoped_carriers_of_each_sign_per_cm3": {"300 K": 4e+20, "600 K": 4.3e+20, "900 K": 4.8e+20}, "fermi_level_above_the_conduction_band_bottom_eV": {"300 K": [0.17, 0.17, 0.19, 0.33], "600 K": [0.16, 0.16, 0.18, 0.32], "900 K": [0.15, 0.15, 0.17, 0.3]}, "conductivity_mass_in_electron_masses": {"300 K": [0.38, 0.38, 0.4, 0.53], "600 K": [0.42, 0.42, 0.43, 0.55], "900 K": [0.47, 0.47, 0.48, 0.59]}, "seebeck_mass_in_electron_masses": {"300 K": [0.95, 0.95, 0.95, 1.1], "600 K": [1.0, 1.0, 1.0, 1.1], "900 K": [1.1, 1.1, 1.1, 1.2]}, "highest_power_factor_over_relaxation_time_1e10_W_per_m_K2_s": {"300 K": 2.0, "600 K": 7.9, "900 K": 15}, "doping_at_that_power_factor_per_cm3": {"300 K": 1e+21, "600 K": 1e+21, "900 K": 1e+21}, "seebeck_coefficient_at_that_power_factor_microvolt_per_K": {"300 K": -15, "600 K": -30, "900 K": -42}, "overlap_of_these_bands_eV": 0.93}, "structure": {"cell": {"a": 4.753, "c": 7.481}, "sites": [["Ho", "2a", 0, 0, 0], ["Ag", "2b", "1/3", "2/3", 0.1788], ["Pb", "2b", "1/3", "2/3", 0.7802]], "relaxed_in": "r²SCAN", "starting_structure": "a calculated one from the Materials Project"}, "ground_state": {"method": "r²SCAN", "program": "our DFT code", "energy_above_hull_meV_per_atom": 0, "magnetic_order_without_4f_moments": "none"}, "notes_on_the_results": {"notes": ["The undoped crystal's own electrons and holes change the coefficient by 10 μV/K or more up to 10²¹ per cm³ at 300 K, up to 10²¹ at 600 K and up to 10²¹ at 900 K, and the second set's often at heavier doping and lower temperature too. Those values hang on the overlap, and on giving electrons and holes the same relaxation time. r²SCAN can close a real gap.", "The bands have an overlap of 0.93 eV, against an overlap of 0.96 eV without spin–orbit coupling. A narrow gap or an overlap can change much with the method, and these results with it. The 4f electrons of Ho are held in the core. That leaves out their moments, which would scatter the carriers, and their levels, which may lie in the gap and trap them.", "Within 0.3 eV of their bottom, the conduction bands have minima at M (3 valleys). Valleys with a barrier of under 15 meV between them count as one.", "BoltzTraP2 interpolated the bands from 663 k-points that symmetry leaves distinct, and misses further points in and around the overlap by about 2 meV.", "If the real crystal has a gap, even HSE06 may leave it too narrow or closed, since the structure was relaxed without one, which can move the bonds that set it.", "The undoped values hang on the overlap, and the coefficient above all on the assumption that electrons and holes have the same relaxation time. At 300, 600 and 900 K the two sets disagree even in its sign, so the bands alone don't settle it.", "The highest power factor is sought among the dopings of 10¹⁷ to 10²¹ per cm³ that give the coefficient the carriers' own sign, and leave the Fermi level within 0.5 eV of the overlap. At 300, 600 and 900 K it is still rising at one of those limits. At 300, 600 and 900 K its coefficient is under 100 μV/K in size, so the carriers' own conduction of heat would leave a poor thermoelectric.", "The remaining notes are on the crystal's structure and ground state.", "Learned potentials relaxed some other structures of this formula and put them higher, and DFT didn't calculate them, so one may still be lower."]}, "run_times": {"this_property": ["VASP, r²SCAN single point, 2 runs (6 atoms): 55 s (48 k-points, light settings) and 3.8 min (486 k-points) on 4 vCPUs (AMD EPYC).", "VASP, r²SCAN single point with band energies (6 atoms, 384 k-points, bands at 88 k-points): 2.0 min on 16 vCPUs (Intel Xeon).", "VASP, r²SCAN+SOC single point with band energies, 4 runs (6 atoms, 486 k-points): from 18 min (bands at 30 k-points) to 54 min (bands at 245 k-points) on 16 vCPUs (AMD EPYC), summing to 2.4 h.", "BoltzTraP2, band interpolation and Boltzmann transport (6 atoms, 22 bands, 663 irreducible k-points): 30 s on 4 vCPUs (Intel Xeon).", "BoltzTraP2, band interpolation and search for valleys (6 atoms, 22 bands, 663 irreducible k-points): 24 s on 4 vCPUs (Intel Xeon).", "Together these used 40 vCPU-hours."]}}